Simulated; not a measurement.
{"formula": "Mn3ReO6", "space_group": "P1", "property": "plasma frequency and Fermi velocity", "method": {"name": "r²SCAN+U (U = 1.7 eV on Mn)", "program": "The DFT code and BoltzTraP2 26.3.1", "known_error": "In our tests on 28 metals, its plasma frequencies missed the measured ones by 13% in the median and were mostly too high, most of all in the magnets Fe and FeSn, at 1.7 and 2.6 times the measured."}, "notes": ["BoltzTraP2 interpolated the bands from 1288 irreducible k-points. The sums over the Fermi surface are at 300 K, without spin–orbit coupling. The plasma frequency is Drude's, unscreened. All electrons are taken to have one mean free path λ, which isn't calculated. Correlations that make electrons heavier are left out.", "These figures depend on the U, and this method can leave a real Mott insulator metallic.", "These are the figures of the magnetic order that is given, and can change much with that order.", "The remaining notes are on the crystal's structure and ground state.", "The magnetic orders were compared without spin–orbit coupling, which is strong on Re, and can change which is lowest.", "r²SCAN+U can choose the wrong magnetic order, or give one to a crystal that really has none."], "caution": "Some of these results are doubtful; see the notes after them.", "values": {"plasma_frequency_eV": 0.24, "rms_fermi_velocity_1e5_m_per_s": 0.84, "resistivity_times_mean_free_path_1e-16_ohm_m2": 735, "lowest_plasma_frequency_eV": 0.19, "highest_plasma_frequency_eV": 0.29, "resistivity_times_mean_free_path_along_best_axis_1e-16_ohm_m2": 540, "resistivity_times_mean_free_path_along_worst_axis_1e-16_ohm_m2": null, "spin_polarisation_of_current_percent": 100}, "structure": {"cell": {"a": 5.293, "b": 5.376, "c": 7.735, "alpha": 89.73, "beta": 89.6, "gamma": 89.87}, "sites": [["Mn", "1a", 0, 0, 0], ["Mn", "1a", 0.0014, 0.9137, 0.4862], ["Mn", "1a", 0.4803, 0.5047, 0.9852], ["Mn", "1a", 0.4841, 0.4125, 0.5009], ["Mn", "1a", 0.4945, 0.9624, 0.7403], ["Mn", "1a", 0.99, 0.4515, 0.2383], ["Re", "1a", 0.4999, 0.9465, 0.2339], ["Re", "1a", 0.9854, 0.4634, 0.7361], ["O", "1a", 0.1086, 0.5326, 0.4964], ["O", "1a", 0.1377, 0.7652, 0.798], ["O", "1a", 0.2, 0.7564, 0.1628], ["O", "1a", 0.3003, 0.2935, 0.79], ["O", "1a", 0.3326, 0.2321, 0.158], ["O", "1a", 0.379, 0.0272, 0.4677], ["O", "1a", 0.6216, 0.8838, 0.9966], ["O", "1a", 0.6377, 0.6384, 0.3017], ["O", "1a", 0.6793, 0.6376, 0.675], ["O", "1a", 0.8176, 0.1036, 0.2835], ["O", "1a", 0.8358, 0.1697, 0.6568], ["O", "1a", 0.8666, 0.3875, 0.9677]], "relaxed_in": "r²SCAN+U (U = 1.7 eV on Mn)", "starting_structure": "a calculated one from the Materials Project"}, "ground_state": {"method": "r²SCAN+U", "program": "dft", "energy_above_hull_meV_per_atom": 31, "magnetic_order": "ferrimagnetic", "kind_of_order_is_decided_in_this_method": false}, "notes_on_the_results": {"notes": ["The plasma frequency is 0.29 eV at 20° from [1−10], 0.24 at 18° from [110] and 0.19 at 8° from the normal to the ab plane, with a root mean square of 0.24.", "The resistivity times λ is 540 × 10⁻¹⁶ Ω m² at 21° from [1−10], 771 at 19° from [110] and 1100 at 8° from the normal to the ab plane, with a harmonic mean of 735. A product of over 999 isn't given as a value, since it is only rough, and the k-mesh's noise can make it far too low.", "The mean plasma frequency is 0.24 eV for the majority spin and 0.00 eV for the minority spin, which add in squares. In these sums the two spins have 0.04 and 0.00 states per eV and atom. With one relaxation time, the current's spin polarisation is 100%, in favour of the majority spin.", "A plasma frequency under 0.2 eV may be mostly the k-mesh's noise.", "In this method it has few carriers, whose number rests on a slight overlap of the bands, so these figures are only rough.", "The remaining notes are on the crystal's structure and ground state.", "The crystal's relaxation began in space group P2_1/c with 20 atoms in the primitive cell, and didn't keep that symmetry.", "The magnetic order is undecided, since the lowest states are too close to rank with confidence.", "The crystal comes out as a metal with its U, which suits insulators: a U favours moments, and an order of charges or orbitals that would open a gap can be missed."]}, "run_times": {"this_property": ["r²SCAN+U single point with band energies, 7 runs (20 atoms, 392 k-points, spin-polarised): from 1.9 min (bands at 176 k-points) to 3.0 min (bands at 430 k-points) on 16 vCPUs (AMD EPYC), summing to 18 min.", "BoltzTraP2, band interpolation and Boltzmann transport, 3 runs (20 atoms, 7 bands): from 4 s (176 irreducible k-points) to 9 s (1,288 irreducible k-points) on 4 vCPUs (Intel Xeon), summing to 18 s.", "Together these used 4.9 vCPU-hours."]}}